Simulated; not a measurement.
{"formula": "K3CdNi2F9", "space_group": "P-3m1", "property": "phonon spectrum", "method": {"name": "harmonic phonons by finite displacements in r²SCAN+U", "program": "Our DFT code for the forces and phonopy 4.13 for the interpolation, with our own scripts for the force constants and sums", "known_error": "In our tests of r²SCAN, 11 of 136 crystals with a measured structure had an imaginary mode, and in 7 crystals whose lowest mode was at 20i to 73i cm⁻¹, VASP's lay within 9 cm⁻¹ of it."}, "notes": ["The force constants are from frozen waves at 4 distinct wavevectors, on a superlattice that is at least 11 Å across.", "The LO–TO splitting is from Born charges and ε∞ found by perturbation theory in our DFT code with PBEsol+U, on the crystal as relaxed in PBEsol+U, with a U of 6.2 eV on Ni, so the longitudinal modes and the highest frequency are less sure than the rest.", "The zone's boundary is listed only where a wave doubles the cell.", "The dispersion's lines are in the reciprocal axes of the conventional cell, and run from Γ up to the wave that doubles the primitive cell. A point with * is interpolated, which is least sure for the lowest branches, and can make a real mode imaginary. At ζ = 0 the longitudinal modes have their shift for that direction.", "A negative frequency is an imaginary one.", "The remaining notes are on the crystal's structure and ground state.", "In our tests on five chlorides and bromides, the gap in r²SCAN with a U was up to 1.5 eV too narrow. We have tested no fluoride, whose gap may be several eV too narrow.", "r²SCAN+U can choose the wrong magnetic order, or give one to a crystal that really has none."], "caution": "Some of these results are doubtful; see the notes after them.", "values": {"has_imaginary_modes": true, "most_imaginary_frequency_cm-1": -39, "most_imaginary_at": "A", "highest_frequency_cm-1": 550, "optical_frequencies_at_gamma_cm-1": [44, 60, 60, 72, 72, 76, 101, 101, 108, 108, 111, 111, 112, 112, 121, 155, 155, 163, 163, 163, 175, 194, 194, 197, 218, 221, 221, 246, 246, 257, 257, 264, 277, 377, 377, 404, 404, 448, 454, 454, 531, 550], "frequencies_at_zone_boundary_cm-1": {"A": [-39, -39, -35, 68, 68, 73, 73, 91, 99, 107, 107, 111, 114, 114, 117, 121, 121, 124, 141, 141, 150, 160, 172, 172, 179, 179, 227, 228, 228, 228, 240, 240, 266, 266, 277, 281, 362, 362, 426, 426, 444, 444, 509, 541, 550], "M": [-32, 75, 86, 86, 89, 91, 93, 97, 104, 105, 107, 109, 110, 121, 124, 127, 135, 140, 143, 145, 150, 154, 164, 165, 183, 188, 194, 196, 202, 230, 238, 248, 262, 282, 287, 297, 363, 410, 411, 425, 444, 453, 513, 527, 528], "L": [50, 62, 73, 81, 88, 91, 96, 98, 98, 100, 106, 108, 110, 116, 120, 121, 138, 145, 146, 147, 160, 168, 169, 178, 178, 189, 197, 200, 201, 219, 221, 243, 265, 269, 287, 311, 378, 404, 413, 426, 452, 455, 482, 526, 537]}, "dispersion_cm-1": {"(ζ, 0, 0)": {"ζ = 0": [0, 0, 0, 44, 60, 64, 72, 72, 76, 101, 101, 108, 108, 111, 111, 112, 121, 133, 155, 155, 163, 163, 175, 191, 194, 194, 197, 218, 221, 225, 246, 257, 257, 264, 272, 277, 377, 380, 404, 404, 448, 454, 522, 531, 550], "ζ = 1/4*": [19, 47, 52, 69, 81, 87, 88, 93, 96, 100, 102, 107, 109, 110, 114, 117, 122, 132, 150, 155, 157, 161, 169, 172, 186, 187, 195, 215, 218, 230, 233, 244, 264, 273, 282, 293, 369, 384, 415, 426, 440, 450, 522, 525, 541], "ζ = 1/2": [-32, 75, 86, 86, 89, 91, 93, 97, 104, 105, 107, 109, 110, 121, 124, 127, 135, 140, 143, 145, 150, 154, 164, 165, 183, 188, 194, 196, 202, 230, 238, 248, 262, 282, 287, 297, 363, 410, 411, 425, 444, 453, 513, 527, 528]}, "(ζ, ζ, 0)": {"ζ = 0": [0, 0, 0, 44, 60, 64, 72, 72, 76, 101, 101, 108, 108, 111, 111, 112, 121, 133, 155, 155, 163, 163, 175, 191, 194, 194, 197, 218, 221, 225, 246, 257, 257, 264, 272, 277, 377, 380, 404, 404, 448, 454, 522, 531, 550], "ζ = 1/3*": [63, 63, 73, 86, 86, 90, 90, 91, 98, 106, 106, 116, 116, 118, 123, 129, 140, 140, 153, 153, 155, 158, 164, 164, 174, 174, 178, 213, 218, 218, 245, 253, 253, 283, 283, 294, 380, 393, 393, 448, 448, 456, 517, 517, 525], "ζ = 1/2": [-32, 75, 86, 86, 89, 91, 93, 97, 104, 105, 107, 109, 110, 121, 124, 127, 135, 140, 143, 145, 150, 154, 164, 165, 183, 188, 194, 196, 202, 230, 238, 248, 262, 282, 287, 297, 363, 410, 411, 425, 444, 453, 513, 527, 528]}, "(0, 0, ζ)": {"ζ = 0": [0, 0, 0, 44, 60, 60, 72, 72, 76, 101, 108, 108, 108, 111, 111, 112, 112, 139, 155, 155, 163, 163, 163, 194, 194, 197, 199, 221, 221, 236, 246, 246, 257, 257, 276, 277, 377, 377, 404, 404, 454, 454, 509, 541, 550], "ζ = 1/4*": [-7, 14, 14, 39, 39, 58, 84, 84, 90, 105, 105, 105, 110, 113, 113, 115, 115, 137, 151, 151, 162, 164, 164, 170, 188, 188, 217, 225, 225, 234, 243, 243, 262, 262, 276, 280, 369, 369, 415, 415, 450, 450, 509, 541, 550], "ζ = 1/2": [-39, -39, -35, 68, 68, 73, 73, 91, 99, 107, 107, 111, 114, 114, 117, 121, 121, 124, 141, 141, 150, 160, 172, 172, 179, 179, 227, 228, 228, 228, 240, 240, 266, 266, 277, 281, 362, 362, 426, 426, 444, 444, 509, 541, 550]}}, "density_of_states": {"bin_width_cm-1": 40, "percent_of_modes": [1, 7, 24, 13, 14, 9, 6, 5, 0, 4, 5, 4, 3, 4], "percent_imaginary": 0.7}, "mean_frequency_cm-1": null, "zero_point_energy_meV_per_atom": null, "vibrational_entropy_J_per_K_mol_atoms": null, "isochoric_heat_capacity_J_per_K_mol_atoms": null}, "structure": {"cell": {"a": 5.828, "c": 7.197}, "sites": [["K", "1a", 0, 0, 0], ["K", "2d", "1/3", "2/3", 0.3237], ["Cd", "1b", 0, 0, 0.5], ["Ni", "2d", "1/3", "2/3", 0.8436], ["F", "3e", 0.5, 0, 0], ["F", "6i", 0.1742, 0.8258, 0.6811]], "relaxed_in": "r²SCAN+U (U = 2.4 eV on Ni)", "starting_structure": "a calculated one from the Alexandria database"}, "ground_state": {"method": "r²SCAN+U", "program": "our DFT code", "energy_above_hull_meV_per_atom": 11, "magnetic_order": "antiferromagnetic"}, "notes_on_the_results": {"notes": ["There are imaginary modes at 2 of the 4 wavevectors that were calculated. The lowest calculated mode is 39i cm⁻¹ at A. It has 99% of its kinetic energy on F. F moves furthest. So the crystal would distort at 0 K, unless zero-point motion prevents it. Heat can make such a structure stable, which harmonic phonons can't show.", "The optical frequencies at Γ are without the shift of the longitudinal modes, which takes none above the highest.", "The sums over the modes don't count as values, since they need every mode to be real. With every imaginary mode, which is 0.7% of all, taken as a real one of the same size, the sums over the zone give a mean frequency of 213 cm⁻¹, a zero-point energy of 39.5 meV per atom, and at 298 K an entropy of 30.9 and a heat capacity of 22.3 J/(K·mol of atoms). The lowest gap in the spectrum runs from 311 to 362 cm⁻¹.", "The forces are those of its calculated antiferromagnetic order at 0 K."]}, "run_times": {"this_property": ["Our DFT code, r²SCAN+U single point (15 atoms, 4×4×4 k-mesh, spin-polarised): 29 s on 4 vCPUs (Intel Xeon).", "Our DFT code, r²SCAN+U single point, 52 runs (spin-polarised): from 8 s (15 atoms, 4×4×4 k-mesh) to 3.5 min (30 atoms, 32 k-points) on 16 vCPUs, summing to 33 min.", "Our DFT code, PBEsol+U single point, 2 runs (15 atoms, spin-polarised): 11 s (4×4×4 k-mesh) and 20 s (240 k-points) on 4 vCPUs (Intel Xeon).", "Our DFT code, PBEsol+U relaxation (15 atoms, 4×4×4 k-mesh, spin-polarised, 4 steps): 18 s on 4 vCPUs (Intel Xeon).", "Our DFT code, PBEsol+U single point with band energies (15 atoms, 240 k-points, bands at 39 k-points, spin-polarised): 26 s on 16 vCPUs (Intel Xeon).", "Our DFT code, PBEsol+U single point with band energies (15 atoms, 240 k-points, bands at 13 k-points, spin-polarised): 23 s on 4 vCPUs (Intel Xeon).", "Our DFT code, PBEsol+U DFPT permittivity and Born charges with their ground state (15 atoms, 4×4×4 k-mesh, further k-points of its own for the field's response, spin-polarised): 40 s on 16 vCPUs (Intel Xeon).", "phonopy, phonon spectrum and thermal properties from given force constants (15 atoms): 3 s on 4 vCPUs (AMD EPYC).", "phonopy, phonon density of states from given force constants (15 atoms): 3 s on 4 vCPUs (AMD EPYC).", "phonopy, phonon dispersion from given force constants (15 atoms): 2 s on 4 vCPUs (AMD EPYC).", "Together these used 9.3 vCPU-hours."]}}